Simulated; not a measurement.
{"formula": "Mg3ZnIn2", "space_group": "P4/mmm", "property": "surface energy and work function", "of": {"face": "(0 0 1)", "terminations": ["Mg, with Zn at 1.77 Å beneath it as cut", "In, with Mg at 2.24 Å beneath it as cut"]}, "method": {"name": "r²SCAN on a slab", "program": "dft", "known_error": "In our r²SCAN tests, work functions were 0.2 eV too low on average and up to 0.7 (37 faces of 16 crystals), and five elements' mean surface energies within 21% of measurement; compounds' are untested."}, "notes": ["The surface stress is rough: in our test on one face of a metal, it went from 0.8 to 1.9 N/m with the mesh and the thickness.", "The cut breaks 40.1 Mg–In (3.20 Å) bonds per nm², for the two new faces together.", "The slab's two sides differ, so its energy and stress are their means, and any pair of numbers is in the order of the terminations.", "The slab is bare and stoichiometric. A learned potential (PET-OMat) chose its cut and starting positions, from which r²SCAN relaxed it, with its middle held. A reconstruction may have been missed, and no other thickness was tried."], "structure": {"cell": {"a": 3.157, "c": 12.618}, "sites": [["Mg", "1a", 0, 0, 0], ["Mg", "2g", 0, 0, 0.3596], ["Zn", "1d", 0.5, 0.5, 0.5], ["In", "2h", 0.5, 0.5, 0.1778]], "relaxed_in": "r²SCAN", "starting_structure": "a calculated one from the Alexandria database", "slab": {"atoms": 6, "thickness_A": 12.6, "surface_cell": {"a": 3.16, "b": 3.16, "gamma": 90.0}}}, "values": {"mean_surface_energy_J_per_m2": 0.72, "work_function_eV": [3.36, 4.28], "mean_tensile_surface_stress_averaged_over_directions_N_per_m": 0.2, "outer_atoms_move_out_from_slab_middle_A": [{"Mg": -0.14}, {"In": 0.02}]}, "ground_state": {"method": "r²SCAN", "program": "dft", "energy_above_hull_meV_per_atom": 37, "magnetic_order": "none"}, "notes_on_the_results": {"notes": ["Another cut of this face gives 0.77 J/m², as the mean of its two sides.", "Another cut of this face gives 0.77 J/m²."]}, "run_times": {"this_property": ["The learned potential PET-OMat, first guess at the structure, which DFT may not use (6 atoms): 8 s on 4 vCPUs (AMD EPYC).", "The learned potential PET-OMat, screening and relaxations of candidate slabs, 3 runs (at most 112 atoms): from 26 s (1 face) to 5.2 min (14 faces) on 16 vCPUs (AMD EPYC), summing to 7.1 min.", "r²SCAN relaxation in a fixed cell, 4 runs (cell with vacuum): from 16 s (12 atoms, 72 k-points, 4 steps) to 90 s (60 atoms, 24 k-points, 7 steps) on 16 vCPUs, summing to 3.3 min.", "r²SCAN relaxation in a fixed cell, 2 runs (6 atoms, 144 k-points, cell with vacuum, 4 steps): 38 to 40 s each on 4 vCPUs (Intel Xeon).", "r²SCAN single point, 6 runs: from 10 s (12 atoms, 162 k-points, cell with vacuum) to 2.1 min (60 atoms, 54 k-points, cell with vacuum) on 16 vCPUs, summing to 3.9 min.", "r²SCAN single point, 5 runs (6 atoms): from 29 s (324 k-points, cell with vacuum) to 64 s (1,872 k-points) on 4 vCPUs (Intel Xeon), summing to 3.3 min.", "Together these used 4.1 vCPU-hours.", "These runs were for 6 cuts of its faces together."]}}